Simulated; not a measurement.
{"material": "amorphous Ga₃₉Al₃₁Zn₃₀ oxide", "family": "amorphous oxide semiconductors", "design": {"base": "Zn", "second": "Ga", "second_percent": 39, "third": "Al", "third_percent": 31, "fourth": null, "fourth_percent": 0}, "nominal_atomic_percent": {"Al": 13.19, "Ga": 16.6, "O": 57.45, "Zn": 12.77}, "method": "One cell of this glass, which learned potentials quenched from the melt and DFT then relaxed. One cell's values scatter about the glass's. Springs kept the hot anions from pairing. So fast a quench leaves more disorder than a real glass has, and the composition may really crystallise or unmix. VASP then calculated the cells in r²SCAN+rVV10 at one k-point, without spin. A cell counts as relaxed if no force is over 0.15 eV/Å. A learned potential proposes how the ions follow a strain or a field, and directions in which it slides are pinned. That can leave one cell's modulus a fifth too high. The moduli are Voigt's averages, an upper bound. Neighbours are counted within 1.32 times the cation's usual distance to its three nearest anions, and their means are over the cations. The mean bond length averages each kind of bond's median. The formation energy is from the elements' crystals and molecules, whose runs had their own cutoff and k-meshes, with no correction. The electrons' responses are plain r²SCAN's. The spectrum is of independent electrons on a finer mesh, with the empty bands raised by HSE06's shift. Tauc's line is fitted where α is 30,000 to 200,000 per cm, and no gap is given where it ends well below the cells' lowest transitions. The index is at 633 nm, from ε∞ in a finite field, with that spectrum's dispersion.", "check_against_measurements": {"summary": "Against measurements on dense films and bulk glasses of oxides and oxynitrides, this method's mean error, and its root-mean-square error in a change, were: density 1% low and 5% (45 cases); Young's modulus 18% low and 21% (29 cases); index 1% high and 3% (34 cases); dielectric constant κ 3% low and 37% (76 cases); Tauc gap 13% low and 23% (31 cases, and 1 with no value). Over amorphous materials of all sorts, they were 1% high and 2% for 50 bond lengths, and 1% high and 13% for 53 coordination numbers. No formation energy or thermal conductivity was compared.", "properties": {"density": {"bar": "met", "least_change_taken_as_resolved": "12%"}, "Young's modulus": {"bar": "missed, with an error in a change of 21% (23% among films), against a bar of 11% and 64% for predicting no change", "least_change_taken_as_resolved": "26%"}, "refractive index": {"bar": "missed, with an error in a change of 4.1% among films, against a bar of 3.5% and 19% for predicting no change", "least_change_taken_as_resolved": "7%"}, "dielectric constant κ": {"bar": "missed, with an error in a change of 37% (45% among films), against a bar of 15% and 90% for predicting no change", "least_change_taken_as_resolved": "57%"}, "mean bond length": {"bar": "missed, with an error in a change of 2.7% among films, against a bar of 2% and 22% for predicting no change", "least_change_taken_as_resolved": "4%"}, "mean coordination number": {"bar": "missed, with an error in a change of 13% (15% among films), against a bar of 10% and 69% for predicting no change", "least_change_taken_as_resolved": "17%"}}}, "atoms_in_the_cell": {"Al": 13, "Ga": 17, "O": 58, "Zn": 13}, "density_g_per_cm3": 4.726, "youngs_modulus_gpa": 115.966, "mean_coordination": 4.465, "mean_bond_length_angstrom": 1.9, "formation_energy_ev_per_atom": -2.279, "static_dielectric_constant": 10.529, "refractive_index": 1.847, "bulk_modulus_gpa": 95.224, "shear_modulus_gpa": 44.704, "electronic_dielectric_constant": 3.322, "hse06_gap_between_levels_at_gamma_ev": 3.66, "failures": [], "structure_from_the_learned_potential": {"cubic_cell_side_angstrom": 10.576, "positions_angstrom": {"Al": [[7.918, 6.436, 8.278], [1.482, 9.216, 1.791], [7.808, 0.928, 5.455], [9.344, 8.602, 9.514], [2.872, 3.394, 7.609], [8.698, 2.334, 0.891], [2.366, 1.797, 4.769], [3.71, 2.536, 1.992], [1.579, 9.106, 9.058], [10.444, 0.925, 3.272], [8.714, 4.813, 3.207], [3.697, 9.851, 6.838], [6.88, 3.346, 4.646]], "Ga": [[8.761, 3.929, 6.687], [4.542, 9.358, 1.106], [6.049, 8.857, 9.198], [6.277, 4.26, 1.35], [5.709, 1.428, 0.001], [5.644, 4.625, 7.267], [3.68, 6.782, 9.106], [8.086, 10.165, 1.463], [3.637, 5.569, 1.607], [9.249, 7.673, 2.257], [10.408, 1.233, 6.25], [5.746, 7.53, 6.514], [1.414, 6.33, 3.08], [5.074, 0.632, 4.212], [8.571, 9.196, 6.78], [0.587, 5.952, 8.391], [0.971, 3.664, 2.478]], "O": [[5.531, 7.302, 4.728], [10.031, 8.6, 5.789], [9.45, 6.847, 9.082], [5.182, 8.99, 7.461], [3.621, 1.534, 3.499], [2.016, 4.947, 7.609], [4.782, 6.256, 7.556], [0.747, 4.941, 4.052], [6.7, 7.044, 9.36], [1.461, 0.626, 5.793], [2.953, 8.873, 5.559], [7.659, 7.367, 6.767], [7.702, 3.766, 0.289], [9.692, 3.757, 2.008], [10.318, 2.919, 6.991], [4.162, 0.566, 0.606], [0.932, 10.116, 3.21], [5.061, 2.934, 0.836], [0.554, 7.722, 2.266], [9.041, 6.471, 3.735], [7.212, 9.847, 5.61], [5.246, 9.695, 3.22], [4.341, 8.326, 9.958], [10.024, 5.513, 6.845], [9.393, 1.078, 4.67], [8.213, 9.064, 2.939], [4.43, 0.699, 5.999], [9.219, 8.905, 0.631], [3.513, 5.383, 10.285], [4.613, 3.284, 7.921], [5.656, 4.375, 5.432], [8.921, 0.497, 7.041], [0.22, 4.602, 9.686], [3.138, 8.702, 2.04], [2.574, 3.097, 5.898], [7.297, 2.446, 6.402], [8.403, 6.263, 1.357], [10.534, 9.335, 8.537], [9.461, 1.006, 1.866], [3.227, 6.514, 3.394], [1.002, 2.25, 3.683], [2.745, 10.164, 8.272], [3.97, 4.112, 2.776], [5.49, 5.944, 1.537], [6.626, 1.611, 4.187], [7.041, 4.136, 3.017], [1.573, 9.815, 0.134], [9.347, 1.878, 9.852], [1.663, 5.229, 1.59], [1.875, 7.341, 8.818], [7.467, 4.786, 7.78], [7.902, 9.322, 8.686], [2.117, 2.472, 8.954], [7.252, 1.16, 0.946], [8.557, 4.038, 4.863], [6.387, 9.149, 0.625], [2.115, 2.665, 1.21], [6.166, 0.841, 8.912]], "Zn": [[6.762, 8.691, 4.062], [9.468, 6.798, 5.516], [5.579, 1.686, 7.266], [1.05, 4.435, 5.882], [6.755, 7.129, 0.723], [0.157, 2.728, 8.944], [2.582, 0.838, 9.977], [9.271, 5.025, 0.195], [2.057, 4.086, 10.365], [4.666, 5.402, 4.178], [3.841, 8.346, 3.912], [8.165, 0.808, 8.835], [1.107, 9.336, 5.137]]}}, "structure_relaxed_by_dft": {"cubic_cell_side_angstrom": 10.521, "positions_angstrom": {"Al": [[7.829, 6.446, 8.256], [1.47, 9.118, 1.789], [7.78, 0.916, 5.433], [9.334, 8.597, 9.451], [2.859, 3.397, 7.54], [8.678, 2.355, 0.893], [2.403, 1.758, 4.74], [3.743, 2.429, 1.919], [1.613, 9.124, 9.037], [10.403, 0.874, 3.26], [8.851, 4.671, 3.303], [3.631, 9.824, 6.806], [6.859, 3.325, 4.622]], "Ga": [[8.719, 3.885, 6.734], [4.535, 9.369, 1.195], [5.982, 8.955, 9.145], [6.328, 4.302, 1.355], [5.694, 1.486, 0.002], [5.611, 4.595, 7.25], [3.7, 6.813, 9.081], [8.05, 10.145, 1.452], [3.622, 5.523, 1.634], [9.165, 7.628, 2.19], [10.39, 1.19, 6.248], [5.668, 7.491, 6.474], [1.324, 6.23, 3.055], [5.081, 0.592, 4.191], [8.49, 9.128, 6.728], [0.596, 5.97, 8.312], [1.009, 3.545, 2.387]], "O": [[5.471, 7.231, 4.683], [9.959, 8.518, 5.762], [9.393, 6.859, 8.985], [5.115, 8.965, 7.404], [3.627, 1.477, 3.461], [2.02, 4.953, 7.531], [4.706, 6.214, 7.499], [0.543, 4.837, 3.97], [6.565, 7.071, 9.267], [1.5, 0.588, 5.769], [2.928, 8.781, 5.56], [7.589, 7.307, 6.7], [7.693, 3.773, 0.231], [9.67, 3.695, 1.947], [10.293, 2.885, 6.971], [4.151, 0.679, 0.755], [0.922, 9.996, 3.214], [5.062, 3.021, 0.789], [0.53, 7.628, 2.196], [8.937, 6.404, 3.657], [7.13, 9.794, 5.557], [5.22, 9.606, 3.168], [4.299, 8.384, 9.949], [9.977, 5.478, 6.783], [9.368, 1.067, 4.654], [8.194, 9.036, 2.94], [4.375, 0.705, 5.948], [9.217, 8.922, 0.614], [3.541, 5.405, 10.251], [4.591, 3.239, 7.905], [5.635, 4.34, 5.408], [8.861, 0.483, 6.994], [0.234, 4.617, 9.614], [3.117, 8.573, 2.037], [2.568, 3.098, 5.83], [7.236, 2.407, 6.407], [8.314, 6.326, 1.187], [10.519, 9.362, 8.489], [9.44, 1.007, 1.851], [3.115, 6.406, 3.462], [1.042, 2.18, 3.638], [2.76, 10.198, 8.268], [3.883, 4.016, 2.77], [5.465, 5.95, 1.641], [6.619, 1.598, 4.158], [7.13, 4.074, 2.998], [1.581, 9.803, 0.175], [9.308, 1.865, 9.801], [1.658, 5.143, 1.562], [1.879, 7.353, 8.791], [7.423, 4.774, 7.792], [7.876, 9.264, 8.623], [2.116, 2.502, 8.893], [7.217, 1.221, 0.97], [8.538, 3.954, 4.911], [6.378, 9.177, 0.63], [2.138, 2.572, 1.113], [6.097, 0.722, 8.896]], "Zn": [[6.733, 8.568, 4.008], [9.328, 6.737, 5.457], [5.537, 1.638, 7.245], [1.013, 4.407, 5.819], [6.632, 7.15, 0.685], [0.167, 2.731, 8.915], [2.501, 0.945, 10.065], [9.231, 5.047, 0.156], [2.089, 4.11, 10.262], [4.57, 5.304, 4.183], [3.796, 8.242, 3.908], [8.145, 0.785, 8.793], [1.091, 9.234, 5.118]]}}, "run_times": ["melt and quench on the learned potential PET-MAD-S 1.6 (with VASP's single points, to correct its pressure), 6 runs (99 to 101 atoms): 2,404 to 3,872 s each on 16 vCPUs (AMD EPYC, Intel Xeon).", "r²SCAN+rVV10 relaxation in VASP, 6 runs (99 to 101 atoms): 708 to 3,380 s each on 16 vCPUs (AMD EPYC).", "r²SCAN response to a field in VASP, 4 runs (101 atoms): 1,036 to 2,082 s each on 16 vCPUs (AMD EPYC, Intel Xeon).", "r²SCAN+rVV10 force constants in VASP, 4 runs (101 atoms): 1,312 to 2,398 s each on 16 vCPUs (AMD EPYC, Intel Xeon).", "r²SCAN+rVV10 elastic constants in VASP, 6 runs (99 to 101 atoms): 1,374 to 2,716 s each on 16 vCPUs (AMD EPYC, Intel Xeon).", "HSE06 levels in VASP, 4 runs (101 atoms): 216 to 400 s each on 16 vCPUs (AMD EPYC, Intel Xeon).", "r²SCAN optical spectrum in VASP, 4 runs (101 atoms): 1,554 to 2,169 s each on 16 vCPUs (AMD EPYC, Intel Xeon)."]}